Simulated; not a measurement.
{"formula": "Cr4CoIr3", "space_group": "I4/mmm", "property": "Bader charges", "method": {"name": "r²SCAN, with Bader's analysis of the density", "program": "our DFT code", "known_error": "In our tests on over 100 crystals, our DFT code's and VASP's mean charges of an element differed by 0.01 e in the median, and by about 0.3 e at most, in perchlorates, where our DFT code's match a calculation with all the electrons."}, "notes": ["Sites are numbered by element in the order of the structure's list, and are given only where an element's atoms differ by 0.05 e or more.", "A Bader charge is not an oxidation state: in a salt it's usually smaller, and in an alloy it also counts how the atoms share the space.", "Our own script averages the atoms' charges, and gives any maximum of the density on a bond between two like atoms of a non-metal or metalloid to those atoms.", "Electrons between the atoms, as in an electride, count as an atom's unless the density has a maximum there.", "The values leave out spin–orbit coupling.", "The remaining notes are on the crystal's structure and ground state.", "r²SCAN puts the magnetic metals Cr, Fe and Co too low in energy beside many of their compounds, so one that has been made can seem unstable, most of all where that element is among its competing phases.", "r²SCAN can give a metal moments that are too large, or that the real one lacks, and can choose the wrong order.", "r²SCAN's large moments on Cr made several metals' volumes over 5% too large in our tests."], "caution": "The crystal's structure or ground state is in some doubt; see the notes after the results.", "structure": {"cell": {"a": 3.772, "c": 14.788}, "sites": [["Cr", "8g", 0, 0.5, 0.1225], ["Co", "2a", 0, 0, 0], ["Ir", "2b", 0, 0, 0.5], ["Ir", "4e", 0, 0, 0.2494]], "relaxed_in": "r²SCAN", "starting_structure": "a calculated one from the Alexandria database"}, "values": {"mean_charges_e": {"Cr": 0.85, "Co": -0.21, "Ir": -1.07}, "charges_of_unlike_sites_e": {"Ir1": -1.36, "Ir2": -0.92}, "mean_basin_volumes_Å3": {"Cr": 9.8, "Co": 12.1, "Ir": 17.9}}, "ground_state": {"method": "r²SCAN", "program": "our DFT code", "energy_above_hull_meV_per_atom": 72, "magnetic_order": "antiferromagnetic"}, "notes_on_the_results": {"notes": ["The remaining notes are on the crystal's structure and ground state.", "In its magnetic order, a distortion shifts atoms by up to 0.01 Å, which is averaged out in the structure that is given."]}, "run_times": {"this_property": ["Our DFT code, r²SCAN single point with Bader charges (16 atoms, 462 k-points, spin-polarised): 55 s on 16 vCPUs (AMD EPYC)."]}}